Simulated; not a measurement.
{"title": "B in place of Ge, by its depth in H-covered Ge(111)", "sort": "surface segregation", "process": "epitaxy on Ge from the vapour, or its doping, pretreatment or contamination", "equation": "B (deep) + Ge (shallow) → B (shallow) + Ge (deep)", "surface": "H-covered Ge(111): unreconstructed. Each dangling bond bears H.", "series": [{"series": "surface segregation, as the crystal changes (dopant: B; face: (111); cover: H)", "what_changes": "the crystal", "here": "Ge"}, {"series": "surface segregation, as the face changes (dopant: B; crystal: Ge; cover: H)", "what_changes": "the face", "here": "(111)"}, {"series": "surface segregation, as the dopant changes (crystal: Ge; face: (111); cover: H)", "what_changes": "the dopant", "here": "B"}], "method": {"slab": "The slab has 12 atomic layers, and was built at the bulk's r²SCAN+rVV10 lattice constants. Its lowest two layers are held, as is the underside's ending of H. The top's reconstruction and cover were chosen, and weren't tested against others. The dopant was relaxed from the lattice's sites. No other form, such as an interstitial, was searched for. For this record DFT relaxed all but the 27 held atoms of the slab's 126 (BGe₁₀₇H₁₈), in a periodic cell of 12.00 by 12.00 Å at 120° (1.25 nm²) that is 32.5 Å high.", "dft": "Plane-wave PAW DFT in our DFT code, with a cutoff of 510 eV (around which the plane waves fade out), a 2×2 mesh of k-points shifted from Γ by 0.5 and 0.5 of a step, Gaussian smearing of 0.02 eV and a dipole correction. Each gas is one molecule in a box, at the same cutoff. Structures were converged on r²SCAN+rVV10's own forces, to 0.03 eV/Å unless a doubt says otherwise, by our optimiser, in which a learned potential only chooses the next point. Each energy is then a single point with a search for lower electronic states, magnetic ones included. The values in HSE06-D3(BJ), rev-vdW-DF2 and RPBE are such single points on r²SCAN+rVV10's structures, and not those methods' own minima or saddles. RPBE has no dispersion term, so can put a state that dispersion binds, as it does a large adsorbed molecule, far too high.", "search": "Each slab was relaxed by DFT from the built lattice, with no search for rebuilt forms, so a lower form may exist."}, "known_errors": ["This sort of step missed our check against measurements. Against 6 measured segregation enthalpies on Si(001) and Ge(001), r²SCAN+rVV10 was off by 0.29 eV on average (53% of their mean size), and too low in 4. On the same structures the error was 0.30 eV (53%) in HSE06-D3(BJ), 0.26 eV (47%) in rev-vdW-DF2, 0.28 eV (51%) in RPBE. Of 9 differences over 0.3 eV between those cases, r²SCAN+rVV10 had the right sign in 8, and was off by 0.39 eV (72%) on average. The references are all one laboratory's, from growth that may not have reached equilibrium, and no compound was checked.", "On our structures, mostly of non-metals, VASP's single points repeated 133 of r²SCAN+rVV10's barriers to 0.008 eV on average (1% of their mean size), and 159 reaction energies to 0.012 eV (1%). A finer k-mesh moved such values by under 0.01 eV on average (under 1%), and by 0.17 eV at most.", "Segregation energies can depend more on the k-mesh than that average, where the dopant gives a carrier. A dopant can also give its carrier to the surface's own states, and its energy then needn't have levelled off by the deep reference's layer.", "Energies are electronic ones, extrapolated to no smearing, with no zero-point, thermal or entropy terms and no spin–orbit coupling. They hold for this slab and coverage, and the slab's size wasn't varied for this case."], "values": [{"quantity": "segregation energy to the top atomic layer", "definition": "The neutral slab's energy with the B atom there, less that with it in the eighth atomic layer, so it's negative where the shallower site is favoured. There is one B atom to 125 Å² of the face, so neither state is the dilute bulk's. In a covered site the B atom starts bonded to that site's H.", "eV": {"r²SCAN+rVV10": -0.36, "HSE06-D3(BJ)": -0.39, "rev-vdW-DF2": -0.4, "RPBE": -0.46}, "agreement": "The slab's 3 methods with dispersion agree on the sign, and span 0.04 eV, or 11% of r²SCAN+rVV10's value. RPBE, without dispersion, has the same sign as r²SCAN+rVV10."}, {"quantity": "segregation energy to the second atomic layer", "definition": "As for the value before, at this site.", "eV": {"r²SCAN+rVV10": -0.1, "HSE06-D3(BJ)": -0.12, "rev-vdW-DF2": -0.12, "RPBE": -0.14}, "agreement": "The slab's 3 methods with dispersion agree on the sign, and span 0.02 eV. RPBE, without dispersion, has the same sign as r²SCAN+rVV10."}, {"quantity": "segregation energy to the third atomic layer", "definition": "As for the value before, at this site.", "eV": {"r²SCAN+rVV10": -0.04, "HSE06-D3(BJ)": -0.04, "rev-vdW-DF2": -0.06, "RPBE": -0.07}, "agreement": "The slab's 3 methods with dispersion agree on the sign, and span 0.02 eV. RPBE, without dispersion, has the same sign as r²SCAN+rVV10."}, {"quantity": "segregation energy to the fourth atomic layer", "definition": "As for the value before, at this site.", "eV": {"r²SCAN+rVV10": 0.01, "HSE06-D3(BJ)": 0.01, "rev-vdW-DF2": 0.0, "RPBE": -0.01}, "agreement": "The slab's 3 methods with dispersion span 0.01 eV."}, {"quantity": "segregation energy to the top atomic layer, with that site's H gone to the gas as ½ H₂", "definition": "The energy of the slab with a bare B atom in its top layer and of half a H₂ molecule, less that of the wholly covered slab with the B atom in the eighth atomic layer.", "eV": {"r²SCAN+rVV10": 0.63, "HSE06-D3(BJ)": 0.49, "rev-vdW-DF2": 0.7, "RPBE": 0.6}, "agreement": "The slab's 3 methods with dispersion agree on the sign, and span 0.21 eV, or 33% of r²SCAN+rVV10's value. RPBE, without dispersion, has the same sign as r²SCAN+rVV10."}], "notes": ["In HSE06-D3(BJ) the total moment of 5 of the states doesn't fit the number of electrons, since levels are partly filled over the k-points. A state with a gap may lie lower in that method."], "states": {"about": "All of these are r²SCAN+rVV10's, unless a key names another method. An atom's number is its place in the cell, and a bonded neighbour is any atom within about 1.3 times the sum of the covalent radii, which at a saddle can be a mere contact. Bader's charges are left out where their basins were doubtful, and on a slab with covalent bonds between like atoms, where their signs can mislead. Löwdin's are on another scale, and are too positive by the electrons that their orbitals miss, as their mean shows. A slab's gap and edges are those of the whole thin slab at its k-points, surface states and underside included, so they aren't the material's own. Those points omit Γ, so they can overstate even the slab's gap, and serve only to compare states. Where a molecule has no bound empty level, its LUMO is a state of its box. The dipole is the whole cell's, and is positive where its positive end is on top.", "each": [{"state": "B in the top atomic layer", "formula": "BGe₁₀₇H₁₈", "forms_relaxed_by_dft": 1, "bonded_neighbours_Å": {"B5": "H125 1.21, Ge17 2.13, Ge18 2.14, Ge14 2.14"}, "loewdin_charges_e": {"B5": -0.59, "mean of all atoms": 0.03}, "gap_eV": {"r²SCAN+rVV10": 0.0, "HSE06-D3(BJ)": 0.0}, "dipole_e_Å": -0.29, "positions_Å": "B5 2.02 5.77 24.54; Ge14 2.02 3.72 23.90; Ge17 0.26 6.78 23.90; Ge18 3.79 6.78 23.90; H125 2.02 5.76 25.74"}, {"state": "B in the second atomic layer", "formula": "BGe₁₀₇H₁₈", "forms_relaxed_by_dft": 1, "bonded_neighbours_Å": {"B14": "Ge23 2.08, Ge2 2.13, Ge1 2.14, Ge5 2.14"}, "loewdin_charges_e": {"B14": -0.61, "mean of all atoms": 0.03}, "gap_eV": {"r²SCAN+rVV10": 0.0, "HSE06-D3(BJ)": 0.0}, "dipole_e_Å": -0.26, "positions_Å": "Ge1 0.30 2.46 24.48; Ge2 3.74 2.46 24.48; Ge5 2.02 5.44 24.48; B14 2.03 3.45 23.69; Ge23 2.01 3.46 21.61"}, {"state": "B in the third atomic layer", "formula": "BGe₁₀₇H₁₈", "forms_relaxed_by_dft": 1, "bonded_neighbours_Å": {"B23": "Ge14 2.09, Ge31 2.15, Ge28 2.16, Ge32 2.16"}, "loewdin_charges_e": {"B23": -0.59, "mean of all atoms": 0.03}, "gap_eV": {"r²SCAN+rVV10": 0.0, "HSE06-D3(BJ)": 0.0}, "dipole_e_Å": -0.15, "positions_Å": "Ge14 2.02 3.45 23.43; B23 2.01 3.46 21.33; Ge28 2.02 1.41 20.65; Ge31 0.25 4.48 20.65; Ge32 3.79 4.48 20.65"}, {"state": "B in the fourth atomic layer", "formula": "BGe₁₀₇H₁₈", "forms_relaxed_by_dft": 1, "bonded_neighbours_Å": {"B31": "Ge40 2.12, Ge23 2.15, Ge22 2.17, Ge26 2.17"}, "loewdin_charges_e": {"B31": -0.58, "mean of all atoms": 0.03}, "gap_eV": {"r²SCAN+rVV10": 0.0, "HSE06-D3(BJ)": 0.0}, "dipole_e_Å": -0.14, "positions_Å": "Ge22 -1.75 3.59 21.27; Ge23 1.77 3.60 21.27; Ge26 0.01 6.65 21.27; B31 0.02 4.61 20.54; Ge40 0.01 4.61 18.42"}, {"state": "B in the eighth atomic layer", "formula": "BGe₁₀₇H₁₈", "forms_relaxed_by_dft": 1, "bonded_neighbours_Å": {"B68": "Ge77 2.14, Ge56 2.15, Ge55 2.17, Ge59 2.17"}, "loewdin_charges_e": {"B68": -0.57, "mean of all atoms": 0.03}, "gap_eV": {"r²SCAN+rVV10": 0.0, "HSE06-D3(BJ)": 0.0}, "dipole_e_Å": 0.04, "positions_Å": "Ge55 0.25 2.44 14.73; Ge56 3.77 2.44 14.73; Ge59 2.01 5.49 14.73; B68 2.01 3.46 13.99; Ge77 2.00 3.46 11.86"}, {"state": "B in the top atomic layer, without that site's H", "formula": "BGe₁₀₇H₁₇", "forms_relaxed_by_dft": 1, "bonded_neighbours_Å": {"B5": "Ge14 2.09, Ge18 2.10, Ge17 2.10"}, "loewdin_charges_e": {"B5": -0.32, "mean of all atoms": 0.03}, "gap_eV": {"r²SCAN+rVV10": 0.6, "HSE06-D3(BJ)": 0.93}, "band_edges_from_the_vacuum_eV": {"r²SCAN+rVV10": {"highest_filled": -4.61, "lowest_empty": -4.01}, "HSE06-D3(BJ)": {"highest_filled": -4.74, "lowest_empty": -3.82}}, "dipole_e_Å": -0.03, "positions_Å": "B5 2.02 5.76 24.09; Ge14 2.02 3.68 23.88; Ge17 0.22 6.80 23.88; Ge18 3.83 6.81 23.88"}, {"state": "H₂ in the gas", "formula": "H₂", "bonded_neighbours_Å": {"H1": "H2 0.74"}, "loewdin_charges_e": {"H1": 0.04, "mean of all atoms": 0.04}, "homo_lumo_gap_eV": {"r²SCAN+rVV10": 10.91, "HSE06-D3(BJ)": 11.48}}]}, "run_times": ["r²SCAN+rVV10 relaxation in our DFT code, with the learned potential PET-MAD choosing the steps, 5 runs (126 atoms): 219 to 315 s each on 32 vCPUs (AMD EPYC).", "r²SCAN+rVV10 single point in our DFT code, with a search for lower electronic states, 5 runs (126 atoms): 159 to 438 s each on 32 vCPUs (AMD EPYC, Intel Xeon).", "r²SCAN+rVV10 relaxation in our DFT code, with the learned potential PET-MAD choosing the steps (125 atoms): 245 s on 16 vCPUs (AMD EPYC).", "r²SCAN+rVV10 single point in our DFT code, with a search for lower electronic states (125 atoms): 399 s on 16 vCPUs (AMD EPYC).", "r²SCAN+rVV10 relaxation of a molecule in our DFT code, with the learned potential PET-MAD choosing the steps (2 atoms): 15 s on 8 vCPUs (AMD EPYC).", "r²SCAN+rVV10 single point of a molecule in our DFT code, with a search for lower electronic states (2 atoms): 18 s on 8 vCPUs (AMD EPYC).", "rev-vdW-DF2 single point in our DFT code, with a search for lower electronic states, 5 runs (126 atoms): 250 to 376 s each on 32 vCPUs (AMD EPYC 9755).", "RPBE single point in our DFT code, with a search for lower electronic states, 5 runs (126 atoms): 228 to 306 s each on 32 vCPUs (AMD EPYC 9755).", "HSE06-D3(BJ) single point in our DFT code, with a search for lower electronic states, 5 runs (126 atoms): 1,042 to 1,176 s each on 60 vCPUs (Intel Xeon).", "rev-vdW-DF2 single point in our DFT code, with a search for lower electronic states (125 atoms): 690 s on 16 vCPUs (Intel Xeon).", "RPBE single point in our DFT code, with a search for lower electronic states (125 atoms): 537 s on 16 vCPUs (Intel Xeon).", "HSE06-D3(BJ) single point in our DFT code, with a search for lower electronic states (125 atoms): 1,709 s on 32 vCPUs (AMD EPYC 9755).", "rev-vdW-DF2 single point of a molecule in our DFT code, with a search for lower electronic states (2 atoms): 9 s on 8 vCPUs (AMD EPYC).", "RPBE single point of a molecule in our DFT code, with a search for lower electronic states (2 atoms): 6 s on 8 vCPUs (AMD EPYC).", "HSE06-D3(BJ) single point of a molecule in our DFT code, with a search for lower electronic states (2 atoms): 9 s on 8 vCPUs (AMD EPYC).", "ωB97M-V single point of a molecule in our DFT code, with a search for lower electronic states (2 atoms): 22 s on 8 vCPUs (AMD EPYC)."]}